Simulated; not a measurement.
{"film": "fluorosilicate glass (SiOF) with 7% F", "gas": "N₂", "method": "Plane-wave PAW DFT in VASP 6.6.1, at Γ, in fixed periodic cells with one neutral molecule or atom of the gas. The learned potential PET-MAD-S 1.6, with D3, proposed the sites and paths, and chose the optimiser's steps. Any structure here was then relaxed on r²SCAN+rVV10's own forces, with a cutoff of 400 eV and VASP's standard PAW datasets for most non-metals. Those settings also gave the vibrations, and leave multiple bonds such as N₂'s about 1% too long. Energies are single points at those structures, with more accurate datasets and a cutoff of 600 eV, in r²SCAN+rVV10, rev-vdW-DF2, PBE0-D3(BJ) and r²SCAN. The last lacks long-range dispersion, and any of them may prefer another site or path than the first's. Spin is assumed to be absent. Energies have no zero-point or thermal term, unless they say so.", "cells": "The film is modelled by 5 periodic cells, with no surface, which were chosen from 12 for a low energy and a wide gap. Each was built from chosen groups, with no dangling bond, by Wooten, Winer and Weaire's bond switching on our own rough springs, at a chosen 2.1 g/cm³, so its chemistry is assumed, and a deposited film has more defects. The learned potential PET-MAD-S 1.6 then relaxed each, with or without a brief anneal, and kept whichever of 50 or more local disturbances lowered it, and r²SCAN+rVV10 relaxed it to zero stress. This case tried 5 of them, with their atoms relaxed again in VASP.", "check_against_measurements": "This case has no verdict of its own. r²SCAN+rVV10's medians, with zero-point energy, were compared with measurements by marks that were set beforehand. Plain, melt-quenched amorphous SiO₂ passes, against silica glass. For He, Ne, H₂, O₂, Ar and N₂ the barriers to diffusion are off by 0.11 eV (14%) on average, and the permeabilities, at 200 to 1,000 °C, by a factor of 5. With Kr too, the permeabilities' activation energies are off by 0.16 eV (19%). Ar's barriers are too high, and O₂'s and N₂'s too low. SiO₂ of ordinary density that was built by bond switching is too open: its permeabilities are about 30 times too high, and their activation energies just miss their mark of 25%. A looser set of four barriers to diffusion, whose real films may differ from these cells, is off by 44%, and misses its mark of 35%. He's in amorphous ZrSiO₄ is within 1%, and water's is too low by under 10% in SiO₂ and by about a quarter in porous SiCOH, but H₂'s in hydrogenated carbon is six times too high. Against membranes that probably have pores or defects, with no mark, the activation energies of He and H₂ in SiC:H are six to eight times too high, and in the most methylated SiCOH, He's is about 20% too high and CO₂'s a third of the measured one. So a deposited film may pass a gas far more easily than these cells do.", "known_errors": "These are of the barrier to permeation in r²SCAN+rVV10, with percentages of the values' mean size. A case's cells scatter by 0.42 eV (37%) on average, as a standard deviation, so a median of five is itself rough. In cells of 22 films, nearly all of light elements, eight k-points or single points in a second code (our DFT code) each moved it by under 0.01 eV (under 1%) on average. Relaxing at the final settings moved it by 0.02 eV (1%), mostly through one cell that fell by a fifth. In the learned potential, eight copies of the cell with one molecule lowered it by 0.04 eV (3%) on average, and by up to 0.12 eV, in the 20 that converged. A harder search from another seed gave the same value, to 0.03 eV, in 24 of 28 cells, a lower one in two, a higher one in one, and no path in one. ", "film_alone": {"atoms_in_a_cell": {"Si": 36, "F": 8, "O": 68}, "density_g_per_cm3": 2.19, "median_gap_at_Γ_eV": {"r²SCAN+rVV10": 6.45, "rev-vdW-DF2": 5.65, "PBE0-D3(BJ)": 8.45, "r²SCAN": 6.57}}, "definitions": "A cell's path is the lowest that was found on which the gas can go on without end, in any one direction, through the periodic film. A window is a narrow place between two voids, and a top is a maximum of the energy along a path. The barrier to permeation is the highest top's energy minus the free gas's, and is negative where the whole path lies below that. The barrier to diffusion is that top's energy minus the cell's lowest site's, for a gas that has come to equilibrium among the sites. The gas has to stay whole, with no new covalent bond, though it may bind to a metal's ion, and H₂O, NH₃, HF and H₂ to any cation. Nothing here includes pinholes, cracks, grain boundaries, pores wider than a cell or transport after a reaction, any of which can carry far more in a real film. The potential searched the windows, dropping any hop in which the gas reacts, and it alone shows that a path joins up. DFT converged those of its tops that could be the highest, and their rivals, and then relaxed to both sides of the highest. A ring is a loop of the film's bonds at that top. The gas is followed in straight lines from the top to the minima on both sides, and may cross the smallest ring well before or after the top, which counts only if that ring is still whole. A larger ring is also named if one was found around the gas at the top. A top's lowest vibration is taken for the one along the path, and is left out. The gas's vibrations are harmonic, with the film held. One whose force constant is negative or under 0.05 eV/Å² is listed as soft, and is raised to that wherever it's used. The film's strain energy is that of its atoms as they stand, with the gas taken away, minus the relaxed film's. Two of the film's atoms count as bonded up to 0.33 Å beyond their covalent radii's sum, but not a metal to a metal, Si or Ge, nor two cations that only share an edge. A bond is listed as broken or made only if their distance also changes by more than 0.5 Å.", "cells_with_a_value": 5, "median_barrier_to_permeation_eV": {"r²SCAN+rVV10": 0.52, "rev-vdW-DF2": 0.62, "PBE0-D3(BJ)": 0.62, "r²SCAN": 0.78}, "methods_with_dispersion_agree_on_that": {"on_the_sign": true, "spread_eV": 0.1, "as_a_percent_of_r²SCAN+rVV10's": 19}, "median_barrier_to_diffusion_eV": {"r²SCAN+rVV10": 0.78, "rev-vdW-DF2": 0.85, "PBE0-D3(BJ)": 0.86, "r²SCAN": 0.82}, "r²SCAN+rVV10's_medians_with_the_gas's_zero-point_energy_eV": {"permeation": 0.56, "diffusion": 0.8}, "rough_permeability": {"about": "By transition-state theory at each cell's highest top alone: (kT/h) × (q_top/q_gas) × exp(−E/kT) × L²/(3V) ÷ RT. E is the barrier to permeation with no zero-point energy, L the path's repeat and V the cell's volume. q_top is the partition function of the gas's vibrations there, less the lowest, and q_gas the free ideal gas's in a unit volume, both from the bottoms of their wells. Every method takes r²SCAN+rVV10's vibrations. For a dilute gas, the flux through a film is this times the difference in pressure, divided by the thickness. It leaves out other paths and tops, tunnelling, the film's own motion and any change in the film on heating. It's therefore uncertain by a power of ten at best, and by many where the barrier is high, the film is cold or the cells differ.", "median_log10_of_mol_per_m_s_Pa": {"25 °C": {"r²SCAN+rVV10": -24.4, "rev-vdW-DF2": -26.1, "PBE0-D3(BJ)": -26.2, "r²SCAN": -28.9}, "200 °C": {"r²SCAN+rVV10": -20.8, "rev-vdW-DF2": -21.9, "PBE0-D3(BJ)": -22.0, "r²SCAN": -23.7}, "400 °C": {"r²SCAN+rVV10": -19.0, "rev-vdW-DF2": -19.7, "PBE0-D3(BJ)": -19.7, "r²SCAN": -20.9}, "900 °C": {"r²SCAN+rVV10": -17.0, "rev-vdW-DF2": -17.4, "PBE0-D3(BJ)": -17.4, "r²SCAN": -18.1}}, "r²SCAN+rVV10's_in_each_cell": {"25 °C": [-27.3, -24.4, -31.4, -20.4, -17.9], "200 °C": [-22.8, -20.8, -25.4, -18.3, -16.6], "400 °C": [-20.5, -19.0, -22.3, -17.2, -15.9], "900 °C": [-18.0, -17.0, -19.0, -15.9, -15.1]}}, "by_cell": {"cell 1": {"search": "The potential tried 73 windows and relaxed 24 hops among 14 sites, in 26,507 force calls. The path repeats after 11.6 Å. DFT was run at 1 of its 3 tops, and at 0 of rival paths.", "highest_top": {"energy_above_the_free_gas_eV": {"r²SCAN+rVV10": 0.66, "rev-vdW-DF2": 0.78, "PBE0-D3(BJ)": 0.79, "r²SCAN": 0.92}, "r²SCAN+rVV10": {"it_is": "a converged saddle", "zero-point_energy_above_the_free_gas's_eV": 0.05, "gas's_wavenumbers_per_cm": [160, 180, 210, 280, 2480], "gas's_bonds_Å": [1.113], "nearest_contacts_Å": "N···O 2.55, N···O 2.70, N···O 2.75, N···O 2.79, N···O 2.83, N···O 2.86", "gas's_Bader_charge": -0.04, "from_its_centre_to_the_untouched_film's_nearest_atom_Å": 2.2, "film's_largest_move_Å": "O 0.52", "film's_strain_energy_eV": 0.27, "film's_bonds_changed": "none", "gas's_atoms_from_its_centre_Å": "N -0.55 -0.10 -0.01; N 0.55 0.10 0.01", "film's_atoms_within_4_Å_of_that_centre": "O 0.71 1.40 2.20; O -0.70 1.73 -2.06; O 0.89 -0.41 -2.62; O -0.05 -2.53 -1.43; O -0.38 2.92 0.25; O -0.80 -2.67 1.14; Si 1.28 -1.87 -2.04; O 2.40 -1.78 -0.87; Si -0.36 0.52 -3.06; O -0.58 -0.77 2.97; Si 0.82 0.02 3.02; O 1.94 -0.94 2.36; Si -1.36 2.77 -1.02; Si -0.13 2.71 1.83; Si -1.61 -1.80 2.25; O -2.81 -1.01 1.51; Si -0.86 -3.36 -0.32; F -1.64 -0.40 -3.17; O -2.79 2.22 -0.51; F -1.55 2.57 2.53"}}, "barrier_to_diffusion_eV": {"r²SCAN+rVV10": 0.97, "rev-vdW-DF2": 1.05, "PBE0-D3(BJ)": 1.07, "r²SCAN": 1.0}, "the_step_across_that_top_in_r²SCAN+rVV10": {"gas's_move_Å": 8.7, "film's_largest_move_Å": 0.3, "smallest_ring_found_that_the_gas_passes_through": "Si₇O₇", "top_above_the_minima_on_its_two_sides,_at_the_relaxations'_settings_eV": [0.81, 0.96]}}, "cell 2": {"search": "The potential tried 71 windows and relaxed 9 hops among 14 sites, in 14,819 force calls. The path repeats after 11.8 Å. DFT was run at 1 of its 3 tops, and at 0 of rival paths.", "highest_top": {"energy_above_the_free_gas_eV": {"r²SCAN+rVV10": 0.52, "rev-vdW-DF2": 0.62, "PBE0-D3(BJ)": 0.62, "r²SCAN": 0.78}, "r²SCAN+rVV10": {"it_is": "a converged saddle", "zero-point_energy_above_the_free_gas's_eV": 0.04, "gas's_wavenumbers_per_cm": [100, 140, 220, 250, 2490], "gas's_bonds_Å": [1.112], "nearest_contacts_Å": "N···O 2.66, N···F 2.68, N···O 2.77, N···O 2.80, N···O 2.88, N···Si 2.94", "gas's_Bader_charge": -0.01, "from_its_centre_to_the_untouched_film's_nearest_atom_Å": 2.09, "film's_largest_move_Å": "O 0.72", "film's_strain_energy_eV": 0.36, "film's_bonds_changed": "none", "gas's_atoms_from_its_centre_Å": "N -0.38 -0.37 -0.17; N 0.38 0.37 0.17", "film's_atoms_within_4_Å_of_that_centre": "O 1.38 -1.41 -1.87; O -1.93 1.27 1.49; O -1.20 2.46 -0.74; O -0.53 -0.57 2.74; F 2.67 -1.00 0.31; Si 2.70 -0.75 -1.26; Si -2.02 -0.04 2.40; Si -2.45 2.03 0.18; O 2.76 0.82 -1.59; O -2.83 -1.23 1.63; Si 0.40 -1.56 -3.14; O -3.37 1.03 -0.72; O -1.01 -2.20 -2.70; O 0.13 -0.13 -3.84; Si -0.60 3.35 -1.92; O -2.30 0.68 -3.14; O 2.42 1.39 2.81; O -0.02 -3.11 2.47; O -0.27 2.39 -3.19"}}, "barrier_to_diffusion_eV": {"r²SCAN+rVV10": 0.78, "rev-vdW-DF2": 0.85, "PBE0-D3(BJ)": 0.86, "r²SCAN": 0.82}, "the_step_across_that_top_in_r²SCAN+rVV10": {"gas's_move_Å": 8.8, "film's_largest_move_Å": 0.3, "smallest_ring_found_that_the_gas_passes_through": "Si₉O₉", "larger_ring_found_around_the_gas_at_the_top": "Si₁₁O₁₁", "top_above_the_minima_on_its_two_sides,_at_the_relaxations'_settings_eV": [0.83, 0.7]}}, "cell 3": {"search": "The potential tried 74 windows and relaxed 48 hops among 24 sites, in 40,578 force calls. The path repeats after 11.6 Å. DFT was run at 2 of its 6 tops, and at 4 of rival paths.", "highest_top": {"energy_above_the_free_gas_eV": {"r²SCAN+rVV10": 0.91, "rev-vdW-DF2": 0.98, "PBE0-D3(BJ)": 1.0, "r²SCAN": 1.16}, "r²SCAN+rVV10": {"zero-point_energy_above_the_free_gas's_eV": 0.05, "gas's_wavenumbers_per_cm": [130, 180, 260, 280, 2490], "gas's_bonds_Å": [1.112], "nearest_contacts_Å": "N···F 2.48, N···F 2.50, N···O 2.57, N···O 2.71, N···O 2.83, N···O 2.87", "gas's_Bader_charge": -0.02, "from_its_centre_to_the_untouched_film's_nearest_atom_Å": 1.68, "film's_largest_move_Å": "F 0.91", "film's_strain_energy_eV": 0.63, "film's_bonds_changed": "none", "gas's_atoms_from_its_centre_Å": "N 0.42 -0.06 -0.36; N -0.42 0.06 0.36", "film's_atoms_within_4_Å_of_that_centre": "F -1.02 -0.94 -2.17; F -0.26 -1.72 2.10; O 2.48 0.50 1.08; O -1.76 1.53 -1.48; O 0.71 2.41 1.48; Si -2.23 0.05 -1.94; Si 1.73 1.38 2.19; O 2.98 -1.27 -0.88; O 1.01 0.36 3.18; O -3.25 -0.58 -0.87; Si -0.17 -0.72 3.33; O -1.87 2.80 0.80; O 1.09 -3.08 -1.44; Si 3.60 -0.34 0.29; Si -0.51 3.46 1.37; Si -2.57 2.67 -0.65; O -3.41 0.01 1.73; O -1.52 0.14 3.51; O 0.96 1.77 -3.33; O 2.83 2.24 -1.46; Si -3.73 -1.08 0.59; O -2.94 -2.43 0.96"}}, "barrier_to_diffusion_eV": {"r²SCAN+rVV10": 1.2, "rev-vdW-DF2": 1.24, "PBE0-D3(BJ)": 1.27, "r²SCAN": 1.24}, "the_step_across_that_top_in_r²SCAN+rVV10": {"gas's_move_Å": 4.5, "film's_largest_move_Å": 1.0, "smallest_ring_found_that_the_gas_passes_through": "Si₈O₈", "larger_ring_found_around_the_gas_at_the_top": "Si₉O₉", "top_above_the_minima_on_its_two_sides,_at_the_relaxations'_settings_eV": [1.08, 0.02]}}, "cell 4": {"search": "The potential tried 71 windows and relaxed 11 hops among 23 sites, in 14,516 force calls. The path repeats after 11.8 Å. DFT was run at 1 of its 5 tops, and at 1 of rival paths.", "highest_top": {"energy_above_the_free_gas_eV": {"r²SCAN+rVV10": 0.28, "rev-vdW-DF2": 0.4, "PBE0-D3(BJ)": 0.36, "r²SCAN": 0.54}, "r²SCAN+rVV10": {"it_is": "a converged saddle", "zero-point_energy_above_the_free_gas's_eV": 0.04, "gas's_wavenumbers_per_cm": [110, 120, 210, 240, 2490], "gas's_bonds_Å": [1.112], "nearest_contacts_Å": "N···O 2.73, N···O 2.74, N···O 2.78, N···O 2.95, N···O 3.05, N···O 3.06", "gas's_Bader_charge": -0.01, "from_its_centre_to_the_untouched_film's_nearest_atom_Å": 2.42, "film's_largest_move_Å": "O 0.36", "film's_strain_energy_eV": 0.2, "film's_bonds_changed": "none", "gas's_atoms_from_its_centre_Å": "N 0.53 0.15 -0.05; N -0.53 -0.15 0.05", "film's_atoms_within_4_Å_of_that_centre": "O 0.36 0.22 2.68; O 0.29 -1.08 -2.48; O 0.08 2.46 1.42; O -0.72 1.36 -2.60; Si -0.52 1.57 2.61; O 1.93 -2.34 -0.80; Si 0.67 -2.50 -1.80; Si -0.87 -0.15 -3.11; O -0.58 -3.06 -0.99; O -2.06 1.25 2.31; O 0.26 3.28 -1.09; O -2.28 -0.76 -2.64; O -2.62 -2.51 0.61; Si -0.14 3.70 0.41; Si -1.41 -3.52 0.30; O -0.44 -3.52 1.58; Si -0.47 2.95 -2.50; O 1.37 -2.16 2.96; Si 1.18 -0.73 3.67"}}, "barrier_to_diffusion_eV": {"r²SCAN+rVV10": 0.56, "rev-vdW-DF2": 0.65, "PBE0-D3(BJ)": 0.62, "r²SCAN": 0.61}, "the_step_across_that_top_in_r²SCAN+rVV10": {"gas's_move_Å": 4.5, "film's_largest_move_Å": 0.3, "smallest_ring_found_that_the_gas_passes_through": "Si₈O₈", "top_above_the_minima_on_its_two_sides,_at_the_relaxations'_settings_eV": [0.1, 0.56]}}, "cell 5": {"search": "The potential tried 72 windows and relaxed 26 hops among 31 sites, in 19,954 force calls. The path repeats after 17.0 Å. DFT was run at 3 of its 7 tops, and at 0 of rival paths.", "highest_top": {"energy_above_the_free_gas_eV": {"r²SCAN+rVV10": 0.15, "rev-vdW-DF2": 0.31, "PBE0-D3(BJ)": 0.19, "r²SCAN": 0.38}, "r²SCAN+rVV10": {"it_is": "a converged saddle", "zero-point_energy_above_the_free_gas's_eV": 0.04, "gas's_wavenumbers_per_cm": [130, 140, 200, 210, 2490], "gas's_bonds_Å": [1.112], "nearest_contacts_Å": "N···F 2.69, N···O 2.72, N···O 2.82, N···O 2.85, N···O 2.88, N···O 2.99", "gas's_Bader_charge": 0.0, "from_its_centre_to_the_untouched_film's_nearest_atom_Å": 2.49, "film's_largest_move_Å": "O 0.64", "film's_strain_energy_eV": 0.13, "film's_bonds_changed": "none", "gas's_atoms_from_its_centre_Å": "N -0.21 -0.38 -0.34; N 0.21 0.38 0.34", "film's_atoms_within_4_Å_of_that_centre": "F 2.13 -1.70 -0.13; O 1.98 1.32 -1.51; O -2.70 0.91 -0.07; O -2.04 -0.90 1.78; O 0.47 -1.31 2.65; O -0.37 1.86 -2.55; Si -2.76 0.51 1.49; Si 1.08 1.17 -2.81; O 0.79 -0.39 -3.16; Si -1.08 -1.76 2.76; O -2.03 1.67 2.35; Si 3.38 1.59 -0.78; Si 3.54 -1.33 -0.74; F -3.18 -2.10 -1.00; O 3.94 0.16 -0.27"}}, "barrier_to_diffusion_eV": {"r²SCAN+rVV10": 0.42, "rev-vdW-DF2": 0.53, "PBE0-D3(BJ)": 0.43, "r²SCAN": 0.44}, "the_step_across_that_top_in_r²SCAN+rVV10": {"gas's_move_Å": 3.8, "film's_largest_move_Å": 0.7, "top_above_the_minima_on_its_two_sides,_at_the_relaxations'_settings_eV": [0.23, 0.1]}}}, "run_times": ["r²SCAN+rVV10 relaxation and vibrations of the free gas, in VASP (2 atoms): 443 s on 16 vCPUs (Intel Xeon).", "single points in r²SCAN+rVV10, then rev-vdW-DF2, then r²SCAN, then PBE0-D3(BJ), in VASP, 16 runs (2 to 114 atoms): 156 to 2,272 s each on 16 vCPUs (AMD EPYC, Intel Xeon).", "r²SCAN+rVV10 relaxation of the film alone, in VASP, 10 runs (112 atoms): 262 to 528 s each on 16 vCPUs (AMD EPYC).", "the search for sites and paths with the learned potential PET-MAD-S 1.6, 5 runs (114 atoms): 2,065 to 7,574 s each on 16 vCPUs (AMD EPYC, Intel Xeon).", "r²SCAN+rVV10 relaxation of the gas at a site, in VASP, 20 runs (114 atoms): 203 to 1,384 s each on 16 vCPUs (AMD EPYC, Intel Xeon).", "r²SCAN+rVV10 search for the saddle at a top, in VASP, 13 runs (114 atoms): 469 to 1,525 s each on 16 vCPUs (AMD EPYC, Intel Xeon).", "r²SCAN+rVV10 relaxations from both sides of the highest top, in VASP, 5 runs (114 atoms): 1,339 to 2,731 s each on 16 vCPUs (AMD EPYC).", "single points in r²SCAN+rVV10, in VASP, 10 runs (112 atoms): 213 to 435 s each on 16 vCPUs (AMD EPYC, Intel Xeon).", "r²SCAN+rVV10 vibrations of the gas in the held film, in VASP, 10 runs (114 atoms): 607 to 1,122 s each on 16 vCPUs (AMD EPYC, Intel Xeon)."]}